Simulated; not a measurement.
{"series": "Substitutes for Sb, and its vacancy, at the 90° Shockley partial (Al core; double period) in AlSb", "what_changes": "the defect", "about": "These values are gathered from the members' own records, and the series may have further members that aren't given here. A pair of members is compared in the methods that have both. The methods disagree on it if two put it in opposite orders, each by more than any stated margin, and it's otherwise too close to tell if one is within that margin. Signs are counted likewise. A percentage is null where the mean size is within the margin. Agreement between methods doesn't show that they're right.", "quantities": [{"quantity": "the binding energy at the best place found, with the Fermi level at mid-gap unless a note says otherwise, in eV (positive for attraction)", "methods_and_checks": ["Plane-wave PAW DFT, on periodic arrays of dislocations 1 to 4 nm apart. r²SCAN relaxed the structures, and the other methods are single points. This kind of calculation missed its small check against measurements. In Si, r²SCAN binds neutral O 44% and neutral B 90% more strongly than measured, and neutral Au 53% more weakly, though measurements average over sites. A weaker check of sites, mostly against images of nitride alloys, passed with 9 of 10: in eight cases in GaN, AlN and diamond (four from one experiment) r²SCAN puts the solute on the observed side of the core, as its size alone would, and in GaN it picks the dislocation that gathers more Al, but not the one that gathers more Mg. Binding energies in other hosts, and the charge levels, are unchecked."], "members": [{"member": "vacancy", "note": "Its charge is +1 at the core and −1 in the perfect crystal. Its record lists doubts.", "r²SCAN": 1.06, "HSE06": 1.24, "dielectric-dependent r²SCAN hybrid": 1.21}, {"member": "C", "note": "Its charge is −1 at the core and −1 in the perfect crystal. Its record lists doubts.", "r²SCAN": 0.27, "HSE06": 0.29, "dielectric-dependent r²SCAN hybrid": 0.28}, {"member": "N", "r²SCAN": 0.9, "HSE06": 0.94, "dielectric-dependent r²SCAN hybrid": 0.94}, {"member": "O", "note": "Its charge is +1 at the core and −1 in the perfect crystal. Its record lists doubts.", "r²SCAN": 0.9, "HSE06": 1.04, "dielectric-dependent r²SCAN hybrid": 1.02}, {"member": "Al", "note": "Its charge is 0 at the core and −2 in the perfect crystal.", "r²SCAN": 0.74, "HSE06": 0.82, "dielectric-dependent r²SCAN hybrid": 0.78}, {"member": "Si", "note": "Its charge is −1 at the core and −1 in the perfect crystal. Its record lists doubts.", "r²SCAN": -0.23, "HSE06": -0.23, "dielectric-dependent r²SCAN hybrid": -0.24}, {"member": "P", "r²SCAN": 0.29, "HSE06": 0.29, "dielectric-dependent r²SCAN hybrid": 0.3}, {"member": "S", "note": "Its charge is +1 at the core and +1 in the perfect crystal. Its record lists doubts.", "r²SCAN": 0.78, "HSE06": 0.79, "dielectric-dependent r²SCAN hybrid": 0.8}, {"member": "Ga", "note": "Its charge is 0 at the core and −2 in the perfect crystal.", "r²SCAN": 0.5, "HSE06": 0.64, "dielectric-dependent r²SCAN hybrid": 0.54}, {"member": "Ge", "note": "Its charge is −1 at the core and −1 in the perfect crystal. Its record lists doubts.", "r²SCAN": -0.22, "HSE06": -0.22, "dielectric-dependent r²SCAN hybrid": -0.23}, {"member": "As", "r²SCAN": 0.19, "HSE06": 0.19, "dielectric-dependent r²SCAN hybrid": 0.2}, {"member": "Se", "note": "Its charge is +1 at the core and +1 in the perfect crystal. Its record lists doubts."}, {"member": "In", "note": "Its charge is 0 at the core and −1 in the perfect crystal.", "r²SCAN": 0.95, "HSE06": 1.05, "dielectric-dependent r²SCAN hybrid": 0.97}, {"member": "Te", "note": "Its charge is +1 at the core and +1 in the perfect crystal. Its record lists doubts."}]}]}